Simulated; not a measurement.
{"formula": "Sr2GeF8", "space_group": "C2/m", "property": "surface energy and band edges", "of": {"face": "(0 1 0)", "termination": "2 F, with Sr2GeF4 at 1.27 Å beneath it as cut"}, "method": {"name": "r²SCAN on a slab, with HSE06 for the band edges that are marked so", "program": "dft", "known_error": "In our tests on ten faces, ionisation energies were on average 0.4 eV off in HSE06 and 0.8 in r²SCAN, and up to 1.1 and 1.7 too low (MgO), and seven faces' affinities 0.3 and 0.4 eV off on average, and up to 0.9 and 1.2; the surface energy is untested."}, "notes": ["The cut breaks 9.2 Sr–F (2.54 Å) bonds per nm², for the two new faces together.", "The slab is bare and stoichiometric. A learned potential (PET-OMat) chose its cut and starting positions, from which r²SCAN relaxed it, with its middle held. A reconstruction may have been missed.", "The remaining notes are on the crystal's structure and ground state.", "The gap of a halide in r²SCAN is typically 25 to 35% too narrow, by our tests."], "caution": "Some of these results are doubtful; see the notes after them.", "structure": {"cell": {"a": 9.854, "b": 7.479, "c": 4.677, "beta": 109.62}, "sites": [["Sr", "4i", 0.336, 0, 0.644], ["Ge", "2a", 0, 0, 0], ["F", "4i", 0.111, 0, 0.7727], ["F", "4i", 0.4069, 0, 0.1931], ["F", "8j", 0.1172, 0.1695, 0.242]], "relaxed_in": "r²SCAN", "starting_structure": "a calculated one from the Alexandria database", "slab": {"atoms": 55, "thickness_A": 18.7, "surface_cell": {"a": 4.68, "b": 9.38, "gamma": 98.4}}}, "values": {"surface_energy_J_per_m2": 0.28, "ionisation_energy_eV": 8.39, "electron_affinity_eV": 2.09, "ionisation_energy_hse06_eV": 9.47, "electron_affinity_hse06_eV": 1.75, "gap_at_face_eV": 6.3, "tensile_surface_stress_averaged_over_directions_N_per_m": 0.4, "outer_atoms_move_out_from_slab_middle_A": {"F": -0.1}}, "ground_state": {"method": "r²SCAN", "program": "dft", "energy_above_hull_meV_per_atom": 22, "magnetic_order": "none"}, "notes_on_the_results": {"notes": ["The gap is wider than any in our tests, so the band edges may be off by more than in those."]}, "run_times": {"this_property": ["The learned potential PET-OMat, first guess at the structure, which DFT may not use (11 atoms): 8 s on 4 vCPUs (Intel Xeon).", "The learned potential PET-OMat, screening and relaxations of candidate slabs, 3 runs (at most 128 atoms): from 66 s (1 face) to 5.4 min (12 faces) on 16 vCPUs (AMD EPYC), summing to 7.7 min.", "r²SCAN relaxation in a fixed cell, 6 runs (cell with vacuum): from 9 s (33 atoms, 8 k-points, 5 steps) to 73 s (55 atoms, 8 k-points, 5 steps) on 16 vCPUs, summing to 2.6 min.", "r²SCAN single point, 5 runs (cell with vacuum): from 7 s (33 atoms, 15 k-points) to 26 s (55 atoms, 15 k-points) on 16 vCPUs, summing to 67 s.", "r²SCAN single point, 7 runs: from 8 s (11 atoms, 63 k-points) to 31 s (33 atoms, 9 k-points, cell with vacuum) on 4 vCPUs (Intel Xeon), summing to 2.0 min.", "r²SCAN single point with band energies, 3 runs (55 atoms, cell with vacuum): from 22 s (15 k-points, bands at 22 k-points) to 41 s (9 k-points, bands at 13 k-points) on 16 vCPUs, summing to 92 s.", "r²SCAN single point with band energies, 2 runs (11 atoms, bands at 1 k-point): 6 s (36 k-points) and 6 s (45 k-points) on 4 vCPUs (Intel Xeon).", "HSE06 single point with band energies (11 atoms, 36 k-points, bands at 1 k-point): 5 s on 16 vCPUs (AMD EPYC).", "HSE06 single point, 3 runs (33 atoms, cell with vacuum): from 14 s (6 k-points) to 32 s (4 k-points) on 16 vCPUs, summing to 62 s.", "Together these used 3.9 vCPU-hours.", "These runs were for 3 cuts of its faces together."]}}